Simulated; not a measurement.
{"formula": "PaBr4", "space_group": "I4_1/amd", "property": "electric field gradients and quadrupole couplings", "method": {"name": "r²SCAN+rVV10", "program": "dft", "known_error": "In our tests on 74 crystals, none a known magnet or with a U, 83 quadrupole couplings lay typically 10% from the measured ones, but small ones can be far off, and in four salts with nearly degenerate d orbitals Fe's Mössbauer splittings were mostly 1.6 to 3 times too large."}, "notes": ["The gradients are for atoms at rest. Vzz is the tensor's principal value of largest size. A coupling is the size of eQVzz/h, for the isotope's tabulated quadrupole moment Q (Stone, IAEA, INDC(NDS)-0833, 2021).", "Spin–orbit coupling is left out, which can move the gradients at and beside Pa. In our tests it moved some heavy elements' by next to nothing, and Bi's in Bi₂Se₃ by over half.", "The gradients are those of the magnetic state, whose order, uneven filling of the orbitals or slight distortion can give a site a gradient or an asymmetry that the structure's symmetry forbids. Where it makes a site's atoms differ, the largest is given. An NQR line leaves out the hyperfine field of that order, which would split it.", "The remaining notes are on the crystal's structure and ground state.", "Few compounds of Pa have been made, so a missing competing phase is likelier than usual.", "A partly filled 5f shell has several states in r²SCAN, and a calculation can end in one that is up to 0.1 eV per atom above the lowest, with another gap and another ranking of the magnetic orders.", "r²SCAN puts the filled 5f levels of protactinium too high and the empty ones too low, so the real gap may be much wider than r²SCAN's, as it was by 1.5 to 2 eV in our tests of three dioxides.", "With spin–orbit coupling a gap in r²SCAN+rVV10 is usually too narrow, so it needn't be nearer the real one than the gap without.", "r²SCAN+rVV10 can choose the wrong magnetic order, or give one to a crystal that really has none."], "caution": "The crystal's structure or ground state is in some doubt; see the notes after the results.", "values": {"sites": {"Pa": {"Vzz_1e21_V_per_m2": null}, "Br": {"Vzz_1e21_V_per_m2": 12.4, "asymmetry": 0.53, "Vzz_axis": "at 39° to its shortest bond (to Pa)", "isotope": "79Br", "quadrupole_coupling_size_MHz": 92.3, "highest_NQR_line_MHz": 48.3}}}, "structure": {"origin_choice": 2, "cell": {"a": 8.846, "c": 7.978}, "sites": [["Pa", "4a", 0, 0.75, 0.125], ["Br", "16h", 0, 0.0621, 0.2012]], "relaxed_in": "r²SCAN+rVV10", "starting_structure": "a measured one from the Crystallography Open Database"}, "ground_state": {"method": "r²SCAN+rVV10", "program": "dft", "energy_above_hull_meV_per_atom": 0, "magnetic_order": "antiferromagnetic"}, "notes_on_the_results": {"notes": ["In 10²¹ V/m², Vzz comes out as +25.2 (asymmetry 0.00) at Pa. That isn't given as a value, since the f shell may be partly filled, and this calculation can't be relied on for which of its orbitals are filled.", "By Löwdin's projections, Br's p orbital along the axis of Vzz holds 1.66 electrons, and the two across it 1.79 each on average. These counts move charge from anions to cations, so they compare only between sites with like neighbours, and to about 0.03 electron. In our tests an imbalance of under 0.2 electron followed the gradient poorly.", "The remaining notes are on the crystal's structure and ground state.", "The ground state's moments on protactinium are the spins alone, without the orbital moments that spin–orbit coupling brings. The real moments on protactinium, and their order, may be quite different, or they may vanish."]}, "run_times": {"this_property": ["r²SCAN+rVV10 single point with electric field gradients (10 atoms, 5×5×5 k-mesh, spin-polarised): 72 s on 4 vCPUs (AMD EPYC).", "r²SCAN+rVV10 single point (10 atoms, 5×5×5 k-mesh, spin-polarised): 80 s on 4 vCPUs (AMD EPYC).", "Together these used 10 vCPU-minutes."]}}